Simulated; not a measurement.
{"series": "Mo(CO)*, on the clean faces of conductors", "what_changes": "the face", "about": "These values are gathered from the members' own records, and the series may have further members that aren't given here. A pair of members is compared in the methods that have both. The methods disagree on it if two put it in opposite orders, each by more than any stated margin, and it's otherwise too close to tell if one is within that margin. Signs are counted likewise. A percentage is null where the mean size is within the margin. Agreement between methods doesn't show that they're right.", "quantities": [{"quantity": "the energy of Mo(solid) + CH4(g) + H2O(g) → Mo(CO)* + 3 H2(g), in eV", "methods_and_checks": ["Plane-wave PAW DFT. rev-vdW-DF2 made the structures and vibrations, from starts that learned potentials proposed, and r²SCAN+rVV10, optB88-vdW and RPBE are single points on those structures. optB88-vdW is close kin to rev-vdW-DF2, so their agreement shows little, and RPBE has no dispersion, so it binds large fragments too weakly. A star marks what is adsorbed. Each fragment is alone in its cell on a clean face, where a film that grows is crowded and rough. Energies are electronic, with no zero-point energy unless they say so. Against 9 binding energies of H, O and small molecules on Ru, Rh and Ir, derived from measurements, the mean absolute error was 0.33 eV (29% of the mean size) in rev-vdW-DF2, 0.49 (43%) in r²SCAN+rVV10, 0.33 (29%) in optB88-vdW and 0.29 (25%) in RPBE. In rev-vdW-DF2, all of them were too strong. RPBE's error is mostly that of NH₃ and two alkanes, which it binds too weakly or not at all. In rev-vdW-DF2, 7 differences between them of over 0.2 eV (0.61 on average) were 25% off, and 100% had the right sign. So rev-vdW-DF2 missed our pass mark (0.2 eV and 25%, with differences under 50% off and 85% right in sign). Trends between faces are barely tested. No measured case had a halogen, a precursor or a large ligand, or was on Mo or a compound. In all 26 whole reactions that were checked against tabulated enthalpies (of metal halides, carbonyls and RuO₄), all four methods put the way from the gaseous precursor to the film too far uphill, by a mean 1.6 to 1.9 eV a molecule (47% to 57% of the mean size). Their spread doesn't show this error, and how it's shared among the steps is unknown."], "members": [{"member": "Mo(110)", "rev-vdW-DF2": 1.69, "r²SCAN+rVV10": 1.91, "optB88-vdW": 1.59, "RPBE": 2.15}, {"member": "Mo(111)", "rev-vdW-DF2": 1.19, "r²SCAN+rVV10": 1.28, "optB88-vdW": 1.14, "RPBE": 1.7}, {"member": "Mo(321)", "rev-vdW-DF2": 0.83, "r²SCAN+rVV10": 0.89, "optB88-vdW": 0.85, "RPBE": 1.56}, {"member": "Mo₃Si(110)", "rev-vdW-DF2": 2.15, "r²SCAN+rVV10": 2.48, "optB88-vdW": 2.04, "RPBE": 2.34}, {"member": "Mo₅Si₃(110)", "rev-vdW-DF2": 1.92, "r²SCAN+rVV10": 2.09, "optB88-vdW": 1.89, "RPBE": 2.29}, {"member": "hexagonal MoSi₂(10-11)", "rev-vdW-DF2": 2.18, "r²SCAN+rVV10": 2.35, "optB88-vdW": 2.06, "RPBE": 2.27}, {"member": "tetragonal MoSi₂(110)", "note": "In DFT 2 of its 5 starts didn't stay whole, and the lowest of those became Mo* + CO*, so this minimum may be a high and short-lived one, whose energy is no guide to how strongly the face binds it.", "rev-vdW-DF2": 2.68, "r²SCAN+rVV10": 3.01, "optB88-vdW": 2.49, "RPBE": 3.09}, {"member": "tetragonal MoSi₂(112)", "rev-vdW-DF2": 1.48, "r²SCAN+rVV10": 1.63, "optB88-vdW": 1.4, "RPBE": 1.55}, {"member": "β-Mo₂N(001)", "rev-vdW-DF2": 2.7, "r²SCAN+rVV10": 2.88, "optB88-vdW": 2.5, "RPBE": 3.3}], "agreement": {"margin": 0.05, "all methods but RPBE": {"on_each_member's_sign": {"agree": 9, "disagree": 0}, "on_each_pair's_order": {"agree": 34, "disagree": 0, "too_close_to_tell": 2}}, "all methods": {"on_each_member's_sign": {"agree": 9, "disagree": 0}, "on_each_pair's_order": {"agree": 30, "disagree": 2, "too_close_to_tell": 4}}, "r²SCAN+rVV10 against rev-vdW-DF2": {"on_each_member's_sign": {"agree": 9, "disagree": 0}, "on_each_pair's_order": {"agree": 34, "disagree": 0, "too_close_to_tell": 2}, "mean_difference": 0.189, "mean_absolute_difference_as_percent_of_the_mean_size": 10.1, "mean_absolute_difference_in_changes_between_members_as_percent_of_their_mean_size": 14.1}, "optB88-vdW against rev-vdW-DF2": {"on_each_member's_sign": {"agree": 9, "disagree": 0}, "on_each_pair's_order": {"agree": 34, "disagree": 0, "too_close_to_tell": 2}, "mean_difference": -0.0956, "mean_absolute_difference_as_percent_of_the_mean_size": 5.4, "mean_absolute_difference_in_changes_between_members_as_percent_of_their_mean_size": 11.1}, "RPBE against rev-vdW-DF2": {"on_each_member's_sign": {"agree": 9, "disagree": 0}, "on_each_pair's_order": {"agree": 30, "disagree": 1, "too_close_to_tell": 5}, "mean_difference": 0.381, "mean_absolute_difference_as_percent_of_the_mean_size": 20.4, "mean_absolute_difference_in_changes_between_members_as_percent_of_their_mean_size": 35.5}}}]}